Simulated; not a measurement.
{"formula": "CaCu3Rh4O12", "space_group": "Im-3", "property": "electric field gradients and quadrupole couplings", "method": {"name": "r²SCAN", "program": "dft", "known_error": "In our tests on 74 crystals, none a known magnet or with a U, 83 quadrupole couplings lay typically 10% from the measured ones, but small ones can be far off, and in four salts with nearly degenerate d orbitals Fe's Mössbauer splittings were mostly 1.6 to 3 times too large."}, "notes": ["The gradients are for atoms at rest. Vzz is the tensor's principal value of largest size. A coupling is the size of eQVzz/h, for the isotope's tabulated quadrupole moment Q (Stone, IAEA, INDC(NDS)-0833, 2021).", "The gradients are those of the magnetic state, whose order, uneven filling of the orbitals or slight distortion can give a site a gradient or an asymmetry that the structure's symmetry forbids. Where it makes a site's atoms differ, the largest is given. An NQR line leaves out the hyperfine field of that order, which would split it.", "The remaining notes are on the crystal's structure and ground state.", "The measured crystal that matches it was made under high pressure, and may be only metastable at normal pressure.", "r²SCAN binds monovalent Cu in oxides too weakly against divalent Cu and the metal, by about 0.1 eV for each Cu atom in our test against measurement. So it makes Cu₂O unstable against CuO and Cu, though the real one is stable.", "Without a U, r²SCAN can turn an insulating oxide or halide with moments into a metal.", "r²SCAN can give a metal moments that are too large, or that the real one lacks, and can choose the wrong order."], "caution": "Some of these results are doubtful; see the notes after them.", "values": {"sites": {"Ca": {"Vzz_1e21_V_per_m2": 0.0}, "Cu": {"Vzz_1e21_V_per_m2": -9.11, "asymmetry": 0.29, "Vzz_axis": "along ⟨100⟩", "isotope": "63Cu", "quadrupole_coupling_size_MHz": 48.4, "highest_NQR_line_MHz": 24.6}, "Rh": {"Vzz_1e21_V_per_m2": -2.5, "asymmetry": 0.0}, "O": {"Vzz_1e21_V_per_m2": -13.8, "asymmetry": 0.14, "isotope": "17O", "quadrupole_coupling_size_MHz": 8.54, "highest_NQR_line_MHz": 2.55}}}, "structure": {"cell": {"a": 7.387}, "sites": [["Ca", "2a", 0, 0, 0], ["Cu", "6b", 0, 0.5, 0.5], ["Rh", "8c", 0.25, 0.25, 0.25], ["O", "24g", 0, 0.1672, 0.3108]], "relaxed_in": "r²SCAN", "starting_structure": "a measured one from the Crystallography Open Database"}, "ground_state": {"method": "r²SCAN", "program": "dft", "energy_above_hull_meV_per_atom": 9, "magnetic_order": "ferromagnetic"}, "notes_on_the_results": {"notes": ["By Löwdin's projections, Cu's d orbitals hold 9.22 electrons, and dxy + dx²−y² − (dxz + dyz)/2 − dz² is −0.64, with z along the axis of Vzz. These counts move charge from anions to cations, so they compare only between sites with like neighbours, and to about 0.03 electron. A positive imbalance makes Vzz more positive, but uneven p orbitals, which aren't counted, often outweigh it.", "At Rh and O, a coarser mesh of k-points may change the gradient by up to a quarter, or by 0.04 × 10²¹ V/m² where it is small.", "The remaining notes are on the crystal's structure and ground state.", "The Rh ions lie on a symmetry axis and, by a rough count from the net moment, may have their d level partly filled. Uniform strains that split it led to no clearly lower state, but no run started from a Jahn–Teller distortion that alternates from ion to ion. So r²SCAN could have missed a gap that needs such a distortion, or an order of the orbitals or charges."]}, "run_times": {"this_property": ["r²SCAN single point with electric field gradients, 2 runs (20 atoms, spin-polarised): 21 s (8×8×8 k-mesh) and 35 s (864 k-points) on 16 vCPUs (AMD EPYC).", "r²SCAN single point (20 atoms, 8×8×8 k-mesh, spin-polarised): 32 s on 16 vCPUs (AMD EPYC).", "Together these used 23 vCPU-minutes."]}}